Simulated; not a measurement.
{"film": "amorphous InGaZnO₄ of low density (5.53 g/cm³)", "defect": "one added H", "series": "Added H atoms in amorphous InGaZnO₄ of low density (5.53 g/cm³), from site to site", "method": "Plane-wave PAW DFT in our DFT code, at the one k-point (¼, ¼, ¼) and at the film's own fixed lattice. r²SCAN found the structures, with the middle of a smooth cutoff at 330 eV in the searches and then at 540 eV. HSE06, DD-PBE0 and HISS are single points at those structures, at 510 eV. DD-PBE0 has 1/ε∞ = 0.292 of exact exchange, by the film's calculated ε∞, and HISS is a double range-separated hybrid. An even number of electrons was relaxed without spin, and then tested for a lower magnetic state in r²SCAN, but in the hybrids only at saddles with a narrow gap. \"HSE06, relaxed\" is no single point, but has each structure converged again in HSE06. At each charge DFT relaxed starting structures about the site, and for a full shell that stayed there a learned potential proposed more. The lowest form at the site was taken, which needn't be the lowest in the cell. Where hops were searched, it then settled, step by step, into any lower minimum that it reaches with its electrons kept, either over less than 0.2 eV or, if that minimum is no hop away, by a way no higher than its lowest hop. Values are for the settled form unless they say otherwise. H was searched throughout one sphere, of radius 3.5 Å about an O, so its forms lie at different places. At +1 it's a hydroxyl. At −1 it was searched as H⁻ on metal, and separately as a hydroxyl beside two electrons that metals trap within 4.2 Å of the H, and a level takes the lower of those in each method unless it says otherwise. That second search mostly began by drawing two metals together as the O between them made way. It had no learned potential, hops or settling, so how fast its form arises is unknown, and charge 0 wasn't started from it. A hop moves an O or H by over 1.5 Å to another site, or changes what an H is bonded to. It keeps any trapped electrons at every minimum and saddle on its way, and in r²SCAN has a barrier back of at least 0.15 eV. Its barrier is r²SCAN's highest saddle over the start, with no zero-point energy or correction for images. Where it has several, those within 0.1 eV of that one were tested too, and some lower ones, as where its prefactor is large. Its rate adds the waiting time over any of them that lengthens the wait by a quarter or more in some method. An untested one may still be the slowest. A rate is along that one way, and counts no time in any minimum but the start. A hop's end may fall further. A single hop may be undone, so these aren't the activation energies of diffusion. Climbing-image nudged elastic bands (NEBs) ran towards the likeliest neighbouring minima. A saddle was sought at each hump, and any that converged was relaxed down both sides, until saddles, or NEBs with no hump, joined the two ends, or a few rounds had run. The lowest hops found are given, with each sort of end in turn. Rates are from harmonic transition-state theory with quantum modes and no thermal expansion, times Skodje and Truhlar's tunnelling factor for a parabolic barrier. A prefactor is one saddle's rate divided by exp(−barrier/kT), so it includes the zero-point energy, which the barrier leaves out. Every method's rate has r²SCAN's prefactor, in which any other mode within 15 cm⁻¹ of zero counts as 15. The modes are the whole cell's, at the lower cutoff. Structures and charges are r²SCAN's. In, Ga and Zn count as bonded to O within 2.65, 2.35 and 2.5 Å, and to H within 2.45, 2.2 and 2.25. A bond to O is broken or made if it passes that by 0.15 Å on both sides. Coordinates are in Å from the O, the vacant site, the H or the middle of two H.", "film's_making": "The film is modelled by 8 cubic, periodic and stoichiometric cells of 168 atoms, with no surface and no hydrogen of their own. A learned potential cooled each from a melt, at 10 K/ps from 1,900 to 700 K, in a swollen box that it then released, which left it less dense, with wider voids. r²SCAN relaxed the cells to zero pressure, though a cube keeps a shear stress of about 1 GPa, and aged them: it put a vacancy (neutral, and +2) or a proton at each O, or a hydride beside each metal atom, relaxed, undid that and relaxed again, and kept any form that was over 0.04 eV lower with no O–O or metal–metal bond. A wider search can still find lower ones. A sputtered or ALD film isn't made so, and its structure may differ.", "known_errors": "At 34 sites r²SCAN's search was repeated with twice the effort and another seed. Of their 50 lowest barriers, 37 stayed within 0.05 eV. The rest moved by a median of 24%, and three several-fold, mostly as the defect began in another form. At the full cutoff and with opposite finite differences, 12 hops' r²SCAN prefactors moved by 0.08 of a decade (root mean square; 20%), but the harmonic approximation itself wasn't tested. Converged again in cells eight times as large, in r²SCAN at the lower cutoff, 61 barriers moved by 0.10 eV (root mean square; 12% of their mean), and most where the defect rearranges the film widely. Nine more had saddles whose filled level lay over r²SCAN's conduction edge or within 0.3 eV of it, and at least four of those ionised. Even with their electrons kept at the defect, the nine fell by 25% on average (17% in HSE06 at those structures), and two by over 75%. At the same structures, 31 r²SCAN barriers differed in VASP by 0.05 eV (root mean square; 6%). Against the RPA at the same structures, 36 barriers of defects with H were on average 12% lower in r²SCAN, and 7 to 8% in HSE06 and DD-PBE0, while HISS's scattered by 12%. For 24 of bare vacancies, the root mean square difference was 5% in HSE06 and DD-PBE0, 10% in r²SCAN and 14% in HISS. ", "lab_check": "We found no measurement of single hops in a film, or of H⁻'s, so only H⁺'s long-range diffusion was tested. For H⁺ in crystalline In₂O₃, HSE06's diffusivity at 450 °C was 6 times the measured one, within our bar of 30 times, but its activation energy was 44% (0.21 eV) too high, which misses our bar of 25%. In amorphous InGaZnO₄, HSE06's diffusivity (a geometric mean of eight cells) was off from four measured ones by a factor of 12 (from the logarithms' root mean square), within the bar of 30, being about 12 times too low at 100 °C and 19 times too high at 400. Its activation energy was 54% (0.44 eV) over the slope through those four, which misses the bar of 25%, and the other methods' were 46 to 68% over. The search was widened after the first comparison, in which HSE06 had a factor of 14 and 61%. The four are from one study, by way of a later paper's figure, of films rich in H whose ratio we took to be 1:1:1, and don't lie on one line: deuterium's slope up to 200 °C is 0.89 eV, and H's from 300 °C is 1.29. In crystalline ZnO, where we set no bar as measured slopes disagree, HSE06's diffusivity at 300 °C was about 85 times two measured ones, which traps may lower. Models of films' anneals and transistors' drift that were built on like calculations have missed their tests against measurements.", "cell": {"atoms": "In24 Ga24 Zn24 O96", "side_Å": 13.13, "film's_density_g/cm³": 5.53}, "site": "cell 3, site 84, an O that was chosen at random, apart from its cell's others", "charges": [{"charge": "+1", "start": {"hydrogen_is": "a hydroxyl", "hydrogen": [{"nearest_O_Å": 1.033, "next_O_Å": 1.51, "between_those_O_Å": 2.54, "nearest_O's_metals": "Ga at 1.86 Å (4 O), Ga at 1.90 Å (4 O)", "Bader_charge_e": 0.63}]}, "search": "33 relaxations at neighbouring places, 61 NEBs and 61 saddles", "hops": [{"hop": "the proton moves to another O", "saddles_on_the_way": 3, "H_moves_Å": [1.62], "film's_change": {"furthest_move": "Zn by 1.03 Å", "move_over_0.5_Å": "1 Zn, 2 O and 1 Ga", "bonds_broken": "2 Ga–O and 1 Zn–O", "bonds_made": "1 Ga–O and 1 Zn–O"}, "saddle": {"its_unstable_mode_moves_most": "H", "hydrogen": [{"nearest_O_Å": 1.175, "next_O_Å": 1.32, "between_those_O_Å": 2.49, "nearest_O's_metals": "Zn at 2.05 Å (4 O), In at 2.16 Å (5 O), In at 2.29 Å (6 O)", "Bader_charge_e": 0.62}], "atoms_within_3.5_Å_of_the_moving_H_xyz": "H 0.00 0.00 0.00; O 0.48 0.92 0.56; O -0.38 -1.01 -0.76; Zn 1.71 0.91 -1.07; Ga -1.09 -2.10 0.49; O -2.12 -0.94 1.51; In -0.65 2.74 0.29; Zn -0.40 -0.98 -2.70; O 0.81 0.64 -2.82; O 3.00 -0.44 -0.63; In 1.47 0.94 2.62; O -1.21 2.45 -1.68; Ga -3.01 0.71 1.35; O 0.05 -2.98 1.67", "imaginary_wavenumber_cm⁻¹": 833}, "end": {"hydrogen_is": "a hydroxyl", "hydrogen": [{"nearest_O_Å": 0.978, "next_O_Å": 2.06, "between_those_O_Å": 3.0, "nearest_O's_metals": "Ga at 1.86 Å (4 O), Zn at 1.98 Å (4 O)", "Bader_charge_e": 0.6}]}, "end_over_the_start_eV": {"r²SCAN": 0.05, "HSE06": -0.01, "DD-PBE0": -0.05, "HISS": -0.16, "HSE06, relaxed": 0.0}, "barrier_eV": {"r²SCAN": 0.46, "HSE06": 0.43, "DD-PBE0": 0.42, "HISS": 0.36, "HSE06, relaxed": 0.44}, "barrier's_range_across_methods": {"eV": 0.1, "percent_of_their_mean": 25}, "zero-point_change_eV": -0.07, "rates": {"100 °C": {"prefactor_THz": 160.0, "log10_of_the_rate_per_second": {"r²SCAN": 8.0, "HSE06": 8.4, "DD-PBE0": 8.5, "HISS": 9.4, "HSE06, relaxed": 8.3}, "range_in_decades": 1.4, "H's_rate_over_D's": 3.5}, "250 °C": {"prefactor_THz": 72.0, "log10_of_the_rate_per_second": {"r²SCAN": 9.4, "HSE06": 9.7, "DD-PBE0": 9.8, "HISS": 10.4, "HSE06, relaxed": 9.7}, "range_in_decades": 1.0, "H's_rate_over_D's": 2.4}, "400 °C": {"prefactor_THz": 50.0, "log10_of_the_rate_per_second": {"r²SCAN": 10.2, "HSE06": 10.5, "DD-PBE0": 10.6, "HISS": 11.0, "HSE06, relaxed": 10.4}, "range_in_decades": 0.8, "H's_rate_over_D's": 1.9}}}, {"hop": "the proton moves to another O", "saddles_on_the_way": 3, "H_moves_Å": [3.07], "film's_change": {"furthest_move": "Ga by 1.20 Å", "move_over_0.5_Å": "1 Ga and 1 O", "bonds_broken": "1 Ga–O", "bonds_made": "1 Ga–O"}, "saddle": {"its_unstable_mode_moves_most": "Ga", "hydrogen": [{"nearest_O_Å": 0.988, "next_O_Å": 1.78, "between_those_O_Å": 2.53, "nearest_O's_metals": "Ga at 1.84 Å (4 O), Ga at 1.90 Å (4 O)", "Bader_charge_e": 0.63}], "atoms_within_3.5_Å_of_the_moving_H_xyz": "H 0.00 0.00 0.00; O 0.97 0.12 -0.13; O -1.23 1.17 0.55; Ga 1.04 1.87 0.45; Ga 2.16 -1.24 -0.71; Ga -1.43 0.81 2.32; O -2.15 -2.02 -0.13; O 1.02 -2.71 -0.74; Ga -0.79 -2.71 -1.15; In -3.05 0.09 -0.08; O -0.10 -0.17 3.13; O 1.10 2.09 2.28; O -1.02 -1.76 -2.69; O -2.77 -0.50 2.05", "imaginary_wavenumber_cm⁻¹": 112}, "end": {"hydrogen_is": "a hydroxyl", "hydrogen": [{"nearest_O_Å": 1.003, "next_O_Å": 1.62, "between_those_O_Å": 2.59, "nearest_O's_metals": "Ga at 1.85 Å (4 O), In at 2.20 Å (6 O)", "Bader_charge_e": 0.64}]}, "end_over_the_start_eV": {"r²SCAN": 0.39, "HSE06": 0.45, "DD-PBE0": 0.49, "HISS": 0.63, "HSE06, relaxed": 0.45}, "barrier_eV": {"r²SCAN": 0.87, "HSE06": 0.97, "DD-PBE0": 1.03, "HISS": 1.18, "HSE06, relaxed": 0.97}, "barrier's_range_across_methods": {"eV": 0.31, "percent_of_their_mean": 31}, "zero-point_change_eV": -0.05, "rates": {"100 °C": {"prefactor_THz": 42.0, "log10_of_the_rate_per_second": {"r²SCAN": 1.9, "HSE06": 0.5, "DD-PBE0": -0.2, "HISS": -2.3, "HSE06, relaxed": 0.5}, "range_in_decades": 4.2, "H's_rate_over_D's": 0.9}, "250 °C": {"prefactor_THz": 37.0, "log10_of_the_rate_per_second": {"r²SCAN": 5.2, "HSE06": 4.2, "DD-PBE0": 3.7, "HISS": 2.2, "HSE06, relaxed": 4.2}, "range_in_decades": 3.0, "H's_rate_over_D's": 0.9}, "400 °C": {"prefactor_THz": 37.0, "log10_of_the_rate_per_second": {"r²SCAN": 7.1, "HSE06": 6.3, "DD-PBE0": 5.9, "HISS": 4.7, "HSE06, relaxed": 6.3}, "range_in_decades": 2.3, "H's_rate_over_D's": 0.9}}}, {"hop": "the proton moves to another O", "saddles_on_the_way": 4, "H_moves_Å": [2.98], "film's_change": {"furthest_move": "O by 1.00 Å", "move_over_0.5_Å": "4 O, 2 Zn and 1 Ga", "bonds_broken": "1 In–O, 2 Ga–O and 3 Zn–O", "bonds_made": "2 Ga–O and 2 Zn–O"}, "saddle": {"its_unstable_mode_moves_most": "H", "hydrogen": [{"nearest_O_Å": 1.258, "next_O_Å": 1.3, "between_those_O_Å": 2.55, "nearest_O's_metals": "In at 2.19 Å (6 O), In at 2.21 Å (5 O), In at 2.23 Å (5 O)", "Bader_charge_e": 0.61}], "atoms_within_3.5_Å_of_the_moving_H_xyz": "H 0.00 0.00 0.00; O 0.23 1.09 -0.59; O -0.36 -0.96 0.81; Ga -1.32 -0.05 2.09; O -1.23 1.68 1.51; In 0.93 2.17 1.20; Zn 2.59 -0.57 0.15; O 2.14 0.53 1.67; In -1.71 2.09 -0.62; Ga 0.51 -2.67 1.05; O 1.73 -2.37 -0.27; O 2.27 -0.31 -1.95; Zn 1.16 -2.02 -2.06; In 1.53 1.65 -2.31; O -2.57 0.35 -2.07", "imaginary_wavenumber_cm⁻¹": 1349}, "end": {"hydrogen_is": "a hydroxyl", "hydrogen": [{"nearest_O_Å": 0.972, "next_O_Å": 2.41, "between_those_O_Å": 2.79, "nearest_O's_metals": "In at 2.18 Å (5 O), In at 2.23 Å (6 O), In at 2.26 Å (5 O)", "Bader_charge_e": 0.59}]}, "end_over_the_start_eV": {"r²SCAN": 0.46, "HSE06": 0.48, "DD-PBE0": 0.51, "HISS": 0.55, "HSE06, relaxed": 0.48}, "barrier_eV": {"r²SCAN": 1.02, "HSE06": 1.11, "DD-PBE0": 1.2, "HISS": 1.39, "HSE06, relaxed": 1.12}, "barrier's_range_across_methods": {"eV": 0.36, "percent_of_their_mean": 31}, "zero-point_change_eV": -0.17, "rates": {"100 °C": {"prefactor_THz": 6400.0, "log10_of_the_rate_per_second": {"r²SCAN": 2.0, "HSE06": 0.8, "DD-PBE0": -0.4, "HISS": -2.9, "HSE06, relaxed": 0.7}, "range_in_decades": 4.9, "H's_rate_over_D's": 7.0}, "250 °C": {"prefactor_THz": 900.0, "log10_of_the_rate_per_second": {"r²SCAN": 5.1, "HSE06": 4.2, "DD-PBE0": 3.4, "HISS": 1.6, "HSE06, relaxed": 4.2}, "range_in_decades": 3.5, "H's_rate_over_D's": 3.1}, "400 °C": {"prefactor_THz": 410.0, "log10_of_the_rate_per_second": {"r²SCAN": 7.0, "HSE06": 6.3, "DD-PBE0": 5.6, "HISS": 4.2, "HSE06, relaxed": 6.2}, "range_in_decades": 2.7, "H's_rate_over_D's": 2.3}}}], "notes": ["It also shifts to and from a neighbouring place, over less than 0.2 eV and with too low a barrier back to count as a hop."]}, {"charge": "−1", "start": {"hydrogen_is": "H on metal", "hydrogen": [{"nearest_O_Å": 2.566, "its_metals": "Zn at 1.64 Å (4 O), Ga at 1.96 Å (4 O)", "Bader_charge_e": -0.44}]}, "search": "22 relaxations at neighbouring places, 18 NEBs and 20 saddles", "ionising": "It can give electrons to the conduction band, as it becomes a hydroxyl. In r²SCAN the lowest such way found has its top 1.29 eV over the start. That is only an upper bound, and has no rate, since the band lies well over its true edge at this k-point.", "hops": [{"hop": "H moves among the metals", "saddles_on_the_way": 2, "H_moves_Å": [3.21], "film's_change": {"furthest_move": "In by 0.84 Å", "move_over_0.5_Å": "1 In, 3 O and 3 Zn", "bonds_broken": "2 In–O", "bonds_made": "2 In–O and 5 Zn–O"}, "saddle": {"its_unstable_mode_moves_most": "H", "hydrogen": [{"nearest_O_Å": 2.423, "its_metals": "Ga at 1.75 Å (4 O), Zn at 2.08 Å (4 O)", "Bader_charge_e": -0.48}], "atoms_within_3.5_Å_of_the_moving_H_xyz": "H 0.00 0.00 0.00; Ga -0.67 0.08 -1.62; Zn 1.90 -0.84 -0.05; O 1.23 -0.02 -2.09; O -2.46 0.62 -0.98; O -1.49 -0.17 2.29; O -0.87 -1.78 -1.90; Ga -2.68 0.17 0.86; Ga -1.12 -1.98 1.87; Ga 2.11 1.53 -1.53; O 2.92 0.83 -0.01; O 0.18 -2.92 0.86; O -2.49 -1.80 0.54; O 1.13 2.86 -0.59; O -0.02 2.58 2.16; O 2.51 -1.43 1.92", "imaginary_wavenumber_cm⁻¹": 155}, "end": {"hydrogen_is": "H on metal", "hydrogen": [{"nearest_O_Å": 2.458, "its_metals": "Ga at 1.58 Å (4 O)", "Bader_charge_e": -0.42}]}, "end_over_the_start_eV": {"r²SCAN": 0.88, "HSE06": 1.02, "DD-PBE0": 1.06, "HISS": 1.22, "HSE06, relaxed": 1.0}, "barrier_eV": {"r²SCAN": 1.19, "HSE06": 1.34, "DD-PBE0": 1.38, "HISS": 1.57, "HSE06, relaxed": 1.32}, "barrier's_range_across_methods": {"eV": 0.38, "percent_of_their_mean": 28}, "zero-point_change_eV": -0.09, "rates": {"100 °C": {"prefactor_THz": 99.0, "log10_of_the_rate_per_second": {"r²SCAN": -2.1, "HSE06": -4.0, "DD-PBE0": -4.6, "HISS": -7.3, "HSE06, relaxed": -3.9}, "range_in_decades": 5.2, "H's_rate_over_D's": 1.2}, "250 °C": {"prefactor_THz": 62.0, "log10_of_the_rate_per_second": {"r²SCAN": 2.3, "HSE06": 0.9, "DD-PBE0": 0.5, "HISS": -1.4, "HSE06, relaxed": 1.0}, "range_in_decades": 3.7, "H's_rate_over_D's": 1.1}, "400 °C": {"prefactor_THz": 50.0, "log10_of_the_rate_per_second": {"r²SCAN": 4.8, "HSE06": 3.7, "DD-PBE0": 3.4, "HISS": 1.9, "HSE06, relaxed": 3.8}, "range_in_decades": 2.9, "H's_rate_over_D's": 1.1}}}, {"hop": "H moves among the metals", "saddles_on_the_way": 1, "H_moves_Å": [3.63], "film's_change": {"furthest_move": "O by 0.83 Å", "move_over_0.5_Å": "2 O, 1 In and 2 Zn", "bonds_broken": "3 In–O", "bonds_made": "1 In–O, 1 Ga–O and 2 Zn–O"}, "saddle": {"its_unstable_mode_moves_most": "H", "hydrogen": [{"nearest_O_Å": 2.327, "its_metals": "Zn at 1.87 Å (4 O), In at 1.90 Å (5 O), In at 2.25 Å (6 O)", "Bader_charge_e": -0.41}], "atoms_within_3.5_Å_of_the_moving_H_xyz": "H 0.00 0.00 0.00; Zn -0.85 -1.55 -0.60; In -0.77 0.04 1.74; In 1.29 1.81 -0.37; O -0.81 2.14 -0.42; O -0.01 -2.05 1.16; O 2.18 0.06 -0.98; O -2.42 -0.73 0.46; O 1.02 0.39 3.01; O 0.00 -2.40 -2.33; O 0.77 2.07 -2.52; Ga -1.12 2.25 -2.30", "imaginary_wavenumber_cm⁻¹": 102}, "end": {"hydrogen_is": "H on metal", "hydrogen": [{"nearest_O_Å": 2.456, "its_metals": "In at 1.79 Å (5 O), In at 1.89 Å (6 O)", "Bader_charge_e": -0.43}]}, "end_over_the_start_eV": {"r²SCAN": 1.04, "HSE06": 0.93, "DD-PBE0": 0.88, "HISS": 0.78, "HSE06, relaxed": 0.92}, "barrier_eV": {"r²SCAN": 1.25, "HSE06": 1.16, "DD-PBE0": 1.13, "HISS": 1.09, "HSE06, relaxed": 1.17}, "barrier's_range_across_methods": {"eV": 0.15, "percent_of_their_mean": 13}, "zero-point_change_eV": 0.01, "rates": {"100 °C": {"prefactor_THz": 7.5, "log10_of_the_rate_per_second": {"r²SCAN": -4.0, "HSE06": -2.7, "DD-PBE0": -2.4, "HISS": -1.9, "HSE06, relaxed": -3.0}, "range_in_decades": 2.1, "H's_rate_over_D's": 1.1}, "250 °C": {"prefactor_THz": 8.2, "log10_of_the_rate_per_second": {"r²SCAN": 0.9, "HSE06": 1.8, "DD-PBE0": 2.0, "HISS": 2.4, "HSE06, relaxed": 1.6}, "range_in_decades": 1.5, "H's_rate_over_D's": 1.1}, "400 °C": {"prefactor_THz": 8.5, "log10_of_the_rate_per_second": {"r²SCAN": 3.6, "HSE06": 4.3, "DD-PBE0": 4.5, "HISS": 4.7, "HSE06, relaxed": 4.1}, "range_in_decades": 1.1, "H's_rate_over_D's": 1.1}}}]}], "note_on_the_runs": "A run of rough relaxations has up to four, with the time of all and the steps of the longest.", "run_times": ["rough r²SCAN relaxations of a search, in our DFT code, 16 runs (169 atoms): 102 to 587 s each on 8 vCPUs (AMD EPYC).", "rough r²SCAN bands, with their saddles and descents, in our DFT code, 79 runs (169 atoms): 105 to 3,132 s each on 8 vCPUs (AMD EPYC).", "r²SCAN saddle search and single point, in our DFT code, 6 runs (169 atoms): 280 to 499 s each on 8 vCPUs (AMD EPYC).", "single points in HSE06, DD-PBE0, HISS, with the search for lower states, in our DFT code, 10 runs (169 atoms): 41 to 66 s each on one H200.", "HSE06 saddle search and single point, in our DFT code, 5 runs (169 atoms): 31 to 54 s each on one H200.", "r²SCAN relaxation and single point, in our DFT code, 5 runs (169 atoms): 180 to 317 s each on 8 vCPUs (AMD EPYC).", "HSE06 relaxation and single point, in our DFT code, 5 runs (169 atoms): 21 to 28 s each on one H200.", "the whole cell's rough r²SCAN force constants, by finite differences, in our DFT code, 7 runs (169 atoms): 167 to 195 s each on one H200."]}